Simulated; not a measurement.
{"formula": "ZrMo2Mn9", "space_group": "Cm", "property": "electric field gradients and quadrupole couplings", "method": {"name": "r²SCAN", "program": "dft", "known_error": "In our tests on 74 crystals, none a known magnet or with a U, 83 quadrupole couplings lay typically 10% from the measured ones, but small ones can be far off, and in four salts with nearly degenerate d orbitals Fe's Mössbauer splittings were mostly 1.6 to 3 times too large."}, "notes": ["The gradients are for atoms at rest. Vzz is the tensor's principal value of largest size. A coupling is the size of eQVzz/h, for the isotope's tabulated quadrupole moment Q (Stone, IAEA, INDC(NDS)-0833, 2021). A site's number counts its element's sites in the structure's order.", "The gradients are those of the magnetic state, whose order, uneven filling of the orbitals or slight distortion can give a site a gradient or an asymmetry that the structure's symmetry forbids. Where it makes a site's atoms differ, the largest is given. An NQR line leaves out the hyperfine field of that order, which would split it.", "The remaining notes are on the crystal's structure and ground state.", "A non-collinear magnetic order, of which none was calculated, may be lower.", "r²SCAN can give a metal moments that are too large, or that the real one lacks, and can choose the wrong order.", "r²SCAN's large moments on Mn made several metals' volumes over 5% too large in our tests."], "caution": "Some of these results are doubtful; see the notes after them.", "structure": {"cell": {"a": 8.4, "b": 5.039, "c": 8.545, "beta": 109.9}, "sites": [["Zr", "2a", 0, 0, 0], ["Mo", "2a", 0.1254, 0, 0.4394], ["Mo", "2a", 0.8316, 0, 0.561], ["Mn", "2a", 0.3372, 0, 0.004], ["Mn", "2a", 0.3751, 0, 0.7351], ["Mn", "2a", 0.4782, 0, 0.5011], ["Mn", "2a", 0.5679, 0, 0.2656], ["Mn", "2a", 0.6617, 0, 0.9984], ["Mn", "4b", 0.1314, 0.2462, 0.7399], ["Mn", "4b", 0.3107, 0.2521, 0.2624]], "relaxed_in": "r²SCAN", "starting_structure": "a calculated one from the Alexandria database"}, "values": {"sites": {"Zr": {"Vzz_1e21_V_per_m2": -4.1, "asymmetry": 0.69, "isotope": "91Zr", "quadrupole_coupling_size_MHz": 17.4, "highest_NQR_line_MHz": 4.86}, "Mo1": {"Vzz_1e21_V_per_m2": -6.07, "asymmetry": 0.23, "isotope": "95Mo", "quadrupole_coupling_size_MHz": 3.23, "highest_NQR_line_MHz": 0.958}, "Mo2": {"Vzz_1e21_V_per_m2": -5.3, "asymmetry": 0.49, "isotope": "95Mo", "quadrupole_coupling_size_MHz": 2.82, "highest_NQR_line_MHz": 0.811}, "Mn1": {"Vzz_1e21_V_per_m2": 4.13, "asymmetry": 0.32, "Vzz_axis": "along b", "isotope": "55Mn", "quadrupole_coupling_size_MHz": 32.9, "highest_NQR_line_MHz": 9.69}, "Mn2": {"Vzz_1e21_V_per_m2": 3.71, "asymmetry": 0.54, "Vzz_axis": "along b", "isotope": "55Mn", "quadrupole_coupling_size_MHz": 29.6, "highest_NQR_line_MHz": 8.43}, "Mn3": {"Vzz_1e21_V_per_m2": -4.97, "asymmetry": 0.26, "Vzz_axis": "towards a neighbouring Mn", "isotope": "55Mn", "quadrupole_coupling_size_MHz": 39.6, "highest_NQR_line_MHz": 11.7}, "Mn4": {"Vzz_1e21_V_per_m2": 3.23, "asymmetry": 0.8, "Vzz_axis": "along b", "isotope": "55Mn", "quadrupole_coupling_size_MHz": 25.8, "highest_NQR_line_MHz": 7.05}, "Mn5": {"Vzz_1e21_V_per_m2": -2.23, "asymmetry": 0.17, "Vzz_axis": "at 32° to its shortest bond (to Mn)", "isotope": "55Mn", "quadrupole_coupling_size_MHz": 17.8, "highest_NQR_line_MHz": 5.32}, "Mn6": {"Vzz_1e21_V_per_m2": 1.53, "asymmetry": 0.87, "Vzz_axis": "at 75° to its shortest bond (to Mn)", "isotope": "55Mn", "quadrupole_coupling_size_MHz": 12.2, "highest_NQR_line_MHz": 3.29}, "Mn7": {"Vzz_1e21_V_per_m2": -1.87, "asymmetry": 0.23, "Vzz_axis": "at 62° to its shortest bond (to Mn)", "isotope": "55Mn", "quadrupole_coupling_size_MHz": 14.9, "highest_NQR_line_MHz": 4.43}}}, "ground_state": {"method": "r²SCAN", "program": "dft", "energy_above_hull_meV_per_atom": 157, "magnetic_order": "ferrimagnetic", "kind_of_order_is_decided_in_this_method": false}, "notes_on_the_results": {"notes": ["By Löwdin's projections, Mn1's d orbitals hold 5.71 electrons, and dxy + dx²−y² − (dxz + dyz)/2 − dz² is +0.09, with z along the axis of Vzz; Mn2's d orbitals hold 5.74 electrons, and dxy + dx²−y² − (dxz + dyz)/2 − dz² is +0.09, with z along the axis of Vzz; Mn3's d orbitals hold 5.88 electrons, and dxy + dx²−y² − (dxz + dyz)/2 − dz² is −0.26, with z along the axis of Vzz. These counts move charge from anions to cations, so they compare only between sites with like neighbours, and to about 0.03 electron. A positive imbalance makes Vzz more positive, but uneven p orbitals, which aren't counted, often outweigh it.", "At Zr, Mo1 and Mo2, a coarser mesh of k-points may change the gradient by up to a quarter, or by 0.04 × 10²¹ V/m² where it is small.", "Where the asymmetry is near 1, Vzz's sign and axis say little.", "The remaining notes are on the crystal's structure and ground state.", "The crystal's relaxation began in space group R-3m with 12 atoms in the primitive cell, and didn't keep that symmetry.", "The magnetic order is undecided, since the lowest states are too close to rank with confidence.", "Against the structure on which the magnetic orders were first compared, the lowest one's relaxation strains the crystal by up to 2.2% and shifts atoms by up to 0.19 Å."]}, "run_times": {"this_property": ["r²SCAN single point with electric field gradients, 2 runs (12 atoms, spin-polarised): 2.2 min (500 k-points) and 4.1 min (1,183 k-points) on 16 vCPUs (AMD EPYC).", "r²SCAN single point (12 atoms, 500 k-points, spin-polarised): 2.2 min on 16 vCPUs (AMD EPYC).", "Together these used 2.3 vCPU-hours."]}}